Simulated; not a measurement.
{"formula": "Fr2LiPmI6", "space_group": "Fm-3m", "property": "relaxed structure and formation energy", "method": {"name": "r²SCAN+rVV10", "program": "our DFT code", "known_error": "On compounds with a large volume per atom in our tests, it missed measured formation enthalpies by 0.06 eV per atom and volumes by 1.7% on average."}, "notes": ["DFT took every step of the relaxation. No distortion of lower symmetry was looked for, except any that an order of spins or orbitals brings, so the crystal may be unstable against one.", "The values with spin–orbit coupling rest on a further run, with no atom moved. All the others leave it out. In our tests on six compounds, our DFT code and VASP differed by 0.01 eV per atom on average in the coupling's effect on the formation energy.", "The hull is built from a list of measured and predicted phases of these elements, in the same method. Most of those were relaxed by a learned potential and then loosely by DFT, which in a few left the potential's cell as it was.", "The density takes Pm's mass number as 145.", "Our list of phases has no other structure of this formula, so none was compared.", "Nearly all the compounds of Fr from which the hull is built are copies of like elements' compounds, so a missing competing phase is likelier than usual.", "Pm is calculated as trivalent, with its 4f electrons held in the core, so their moment and levels are left out. Its PAW file is pslibrary's, regenerated with an added f projector that was set by agreement with VASP.", "Holding 4f in the core leaves false steps in formation energy from one lanthanide to the next. The energy above the hull mostly cancels these steps. A frozen 4f shell overstates the lanthanides' contraction. In our r²SCAN tests against measured cells, insulators' volumes were typically 2% too large with Pr or Nd and 1 to 2% too small with Dy to Tm, against 0.5% too large with Y, La or Lu.", "The gap in r²SCAN+rVV10 is usually too narrow, but the 4f levels that are left out, above all Pr's and Tb's, can really lie inside a wide gap, and make the real one narrower still.", "With spin–orbit coupling a gap in r²SCAN+rVV10 is usually too narrow, so it needn't be nearer the real one than the gap without.", "Its values with spin–orbit coupling are our DFT code's without it, plus the changes that VASP finds in r²SCAN, since our DFT code can't add it with our PAW files that hold 4f electrons in the core."], "structure": {"cell": {"a": 12.009}, "sites": [["Fr", "8c", 0.25, 0.25, 0.25], ["Li", "4a", 0, 0, 0], ["Pm", "4b", 0.5, 0.5, 0.5], ["I", "24e", 0.2448, 0, 0]], "relaxed_in": "r²SCAN+rVV10", "before_relaxation": {"source": "a guess, made by putting other elements into another crystal's structure, with its cell estimated from like compounds, by learned potentials and a fit to DFT's volumes", "space_group": "Fm-3m", "cell": {"a": 12.36}, "sites": [["Fr", "8c", 0.25, 0.25, 0.25], ["Li", "4a", 0, 0, 0], ["Pm", "4b", 0.5, 0.5, 0.5], ["I", "24e", 0.2473, 0, 0]]}}, "values": {"formation_energy_eV_per_atom": -1.657, "energy_above_hull_meV_per_atom": 0, "band_gap_eV": 3.34, "gap_is_direct": true, "least_direct_gap_eV": 3.34, "density_g_per_cm3": 5.21, "volume_Å3_per_atom": 43.29, "magnetic_order_without_4f_moments": "none", "formation_energy_with_spin_orbit_eV_per_atom": -1.637, "band_gap_with_spin_orbit_eV": 3.1, "least_direct_gap_with_spin_orbit_eV": 3.1, "dimensions_of_bonding": 3, "is_polar": false, "nearest_neighbours_Å": {"Li–I": 2.94, "Pm–I": 3.06, "Fr–I": 4.25}, "neighbours": {"Fr": "12 I at 4.25 Å [FrI₁₂ cuboctahedron]", "Li": "6 I at 2.94 Å [LiI₆ octahedron]", "Pm": "6 I at 3.06 Å [PmI₆ octahedron]", "I": "1 Li at 2.94 Å, 1 Pm at 3.06 Å and 4 Fr at 4.25 Å"}, "lowest_mixture_of_other_formulas": [{"formula": "Fr3PmI6", "space_group": "P4_2/m", "share_of_atoms": 0.667, "formation_energy_eV_per_atom": -1.74, "structure_is_by_analogy": true}, {"formula": "LiI", "space_group": "Fm-3m", "share_of_atoms": 0.2, "formation_energy_eV_per_atom": -1.365, "structure_is_from": "the Materials Project"}, {"formula": "PmI3", "space_group": "Cmcm", "share_of_atoms": 0.133, "formation_energy_eV_per_atom": -1.651, "structure_is_by_analogy": true}], "energy_above_that_mixture_meV_per_atom": -3}, "notes_on_the_results": {"notes": ["Through its 6 I, Li shares corners with 6 Pm. Through its 6 I, Pm shares corners with 6 Li. That count leaves out Fr.", "The formation energy is relative to bcc Fr (a calculated form, as the solid has never been made), bcc Li, double hcp Pm and solid I₂.", "The relaxed crystal is itself among the listed phases, one built by analogy with a form of Cs₂LiCeI₆.", "Promethium and francium have no stable isotopes, so this crystal is radioactive.", "No moments survive from a start with parallel spins.", "The band gap is direct, at Γ.", "In VASP's r²SCAN, the gap with spin–orbit coupling is 3.13 eV, against 3.37 eV without it. Its band edges weren't searched for again with spin–orbit coupling, so its gap with that may be too wide."]}, "run_times": {"relaxation_and_ground_state": ["Our DFT code, r²SCAN+rVV10 single point (10 atoms, 3×3×3 k-mesh, spin-polarised): 72 s on 4 vCPUs (Intel Xeon).", "Our DFT code, r²SCAN+rVV10 relaxation (10 atoms, 3×3×3 k-mesh, 8 steps): 5.5 min on 4 vCPUs (Intel Xeon).", "Our DFT code, r²SCAN+rVV10 relaxation (10 atoms, 5×5×5 k-mesh, 2 steps): 23 s on 16 vCPUs (Intel Xeon).", "Our DFT code, r²SCAN+rVV10 single point with band energies, 2 runs (10 atoms, 3×3×3 k-mesh): 39 s (bands at 22 k-points) and 39 s (bands at 2 k-points) on 4 vCPUs (Intel Xeon)."]}}